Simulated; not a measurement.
{"formula": "Rb2Mg5As4", "space_group": "Cmcm", "property": "point defect", "of": {"defect": "Sc on Mg's site", "site": ["Mg", "8f", 0, 0.3588, 0.6093]}, "method": {"name": "r²SCAN+rVV10 supercell at one k-point, searched from several starting structures in PBEsol, corrected for its size, and set against HSE06's band edges", "program": "VASP 6.6.1, with our DFT code for the band edges and the permittivity, and pydefect 0.10.1 for the correction"}, "notes": ["Charges from +1 to −3 were calculated, in a supercell of 66 atoms whose images lie 12.2 Å apart. There, at one mean-value k-point, away from Γ, VASP relaxed 22 defect structures with PBEsol, and then, with r²SCAN+rVV10, the best at each charge that the defect held. A relaxation stops, often at its first step in the second functional, once it is predicted to gain under 4 meV more in the first or 8 meV in the second, and that gain is counted. One that runs out of steps may have up to 50 meV left. The size correction (after Kumagai and Oba) uses a static permittivity of 11.1 to 12.8 by axis. Of three sites it is on the one that is lowest at a charge of +1, by 0.04 and 0.11 eV in PBEsol. Its other charges were started only there, and on another site its levels may differ.", "Where Sc has a partly filled d or f shell, its levels are less sure, since r²SCAN misplaces such a shell.", "Only the nearest neighbours are listed, so longer bonds may be left out.", "The remaining notes are on the crystal's structure and ground state.", "The gap in r²SCAN+rVV10 is typically 20 to 30% too narrow, by our tests."], "caution": "Some of these results are doubtful; see the notes after them.", "values": {"host_band_gap_eV": 2.1, "stable_charges": [1, 0], "further_charges_may_be_stable": true, "transition_levels": [{"charges": "+1/0", "above_valence_band_eV": 1.73, "below_conduction_band_eV": 0.38, "kind": "electron localised at the defect"}], "formation_energy_with_fermi_level_at_valence_band_top_eV": {"+1": -0.56, "0": 1.17, "-1": 4.1}, "formation_energy_with_fermi_level_in_mid_gap_eV": 0.49, "growth_for_these_energies": {"favours_the_defect": "most", "chemical_potentials_from_elements_at_0_K_eV": {"Sc": -1.18, "Mg": 0.0}, "in_equilibrium_with": ["elemental Mg", "solid RbMgAs (structure by analogy)", "solid ScAs from the Materials Project"]}, "unpaired_electrons": {"+1": 0, "0": 1}, "capture_of_a_carrier": {"charge_before": 0, "captures": "hole", "zero_phonon_line_eV": 1.73, "relaxation_energy_eV": 0.26, "mean_phonon_energy_meV": 31, "huang_rhys_factor": 8.3, "classical_barrier_to_nonradiative_capture_eV": 2.07, "emission_peak_if_radiative_eV": 1.47, "emission_width_at_300_K_eV": 0.29}}, "structure": {"cell": {"a": 12.218, "b": 7.332, "c": 12.309}, "sites": [["Rb", "8e", 0.2123, 0, 0], ["Mg", "4c", 0, 0.0061, 0.25], ["Mg", "8f", 0, 0.3588, 0.6093], ["Mg", "8g", 0.1441, 0.3741, 0.25], ["As", "8f", 0, 0.2726, 0.0964], ["As", "8g", 0.1567, 0.7452, 0.25]], "relaxed_in": "r²SCAN+rVV10", "starting_structure": "a guess, made by putting other elements into another crystal's structure, and relaxing or resizing it with learned potentials"}, "ground_state": {"method": "r²SCAN+rVV10", "program": "our DFT code", "energy_above_hull_meV_per_atom": 0, "magnetic_order": "none"}, "notes_on_the_results": {"notes": ["Aligned by the mean electrostatic potential, HSE06's valence-band top lies 0.23 eV below r²SCAN+rVV10's, and its conduction-band bottom 0.08 eV below r²SCAN+rVV10's, whose gap is 1.95 eV with the supercell's settings. Unless it is said below, a deep level stays put while those edges move, so its depth changes by that edge's shift.", "At the level (+1/0) the electron is localised on a single Sc (one with 4 As neighbours). Its energy is taken from the orbital that it fills, in the distorted cell with that orbital empty, since r²SCAN would spread it out, and moves with the conduction-band bottom from r²SCAN to HSE06. It isn't known whether the defect can turn negative, since no starting structure put a second electron into the first one's distortion.", "At a charge of +1, it has 4 As at 2.63 to 2.66 Å and 2 Mg at 3.22 Å, where Mg had 4 As at 2.61 to 2.71 Å and 2 Mg at 3.15 Å. At a charge of 0 the defect has the localised electron. 71% of its orbital is on one Sc. The Sc's 4 bonds to As, of 2.63 to 2.66 Å, lengthen by between 0.01 and 0.07 Å.", "At a charge of 0 the defect can capture a hole from the valence-band top, which frees 1.73 eV. The atoms then move, by 1.7 amu^½ Å in mass-weighted distance, and give 0.26 eV to phonons, so the emission peaks at 1.47 eV. Of that relaxation, 0.10 eV is the correction for the cell's size, mostly for the ions' polarisation beyond it. The motion and its forces are only those within the cell. By the forces that set off that motion, the phonons' mean energy is 31 meV, and so the Huang–Rhys factor is 8.3. That makes the band 0.21 eV wide at half its height in the cold, and 0.29 eV at 300 K. The two states' parabolas cross 2.1 eV up, which is the classical barrier to capture without light. Any error in HSE06's gap passes into these energies. Stiff modes rule the phonons' mean energy, so the Huang–Rhys factor is a lower bound. In our tests in GaN, this method's emission peaks were 0.15 to 0.9 eV too low.", "With the Fermi level at the valence-band top, the formation energy is 7.08 eV at a charge of −2. By these runs that charge is never stable, and in a larger cell the defect may not keep it.", "With the Fermi level less than 0.56 eV above the valence-band top its energy is below zero, so it would form until it had pushed the Fermi level back."], "on_the_method": {"known_error": "Twenty donors' levels were 0.15 eV from measured ones on average, but the seven deeper than 0.1 eV were 0.4 off and the worst 1.4; formation energies were 0.5 eV off for Schottky and Frenkel pairs, nearly all in halides, and a like calculation of neutral oxygen vacancies was 0.8 eV off."}}, "run_times": {"this_property": ["Our DFT code, r²SCAN single point (22 atoms, 16 k-points): 16 s on 4 vCPUs (Intel Xeon).", "Our DFT code, r²SCAN single point (22 atoms, 81 k-points): 9 s on 16 vCPUs (AMD EPYC).", "Our DFT code, r²SCAN single point with band energies, 2 runs (22 atoms, 16 k-points): 6 s (bands at 17 k-points) and 18 s (bands at 43 k-points) on 16 vCPUs.", "Our DFT code, r²SCAN single point with band energies, 2 runs (22 atoms): 28 s (16 k-points, bands at 8 k-points) and 37 s (32 k-points, bands at 4 k-points) on 4 vCPUs (Intel Xeon).", "Our DFT code, HSE06 single point with band energies (22 atoms, 24 k-points, bands at 1 k-point): 1.9 min on 32 vCPUs (Intel Xeon).", "Our DFT code, r²SCAN DFPT Γ-point phonons, permittivity and Born charges with their ground state (22 atoms, 32 k-points, further k-points of its own for the field's response): 2.5 min on 16 vCPUs (AMD EPYC).", "pydefect, finite-size charge corrections, 34 runs: 1 to 3 s each on 4 vCPUs, summing to 79 s.", "Its runs, timed or not, include those on the perfect crystal, and any on an element, but not those behind its hull of competing phases."]}}